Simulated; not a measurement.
{"formula": "Sr2Si5N8", "space_group": "Pmn2_1", "property": "relaxed structure and ground state", "method": {"name": "vdW-DF2", "program": "VASP 6.6.1", "in_general": "The crystal is relaxed with density functional theory in VASP, a plane-wave PAW code, using vdW-DF2, a nonlocal van der Waals functional, with spin. DFT starts from a learned potential's guess (PET-MAD or PET-OMat) where that lies near the starting structure, and from the starting structure too where the guess goes far. A few collinear magnetic orders are tried wherever a moment survives, and the relaxation keeps the starting symmetry unless such an order lowers it. All this is at 0 K, for perfectly ordered crystals, without zero-point energy, spin–orbit coupling or a Hubbard U. VASP gives the energies, forces and stresses, and our own optimiser moves the atoms and the cell, with the stress corrected for the finite cutoff."}, "structure": {"cell": {"a": 5.815, "b": 6.916, "c": 9.503}, "sites": [["Sr", "2a", 0, 0.1149, 0], ["Sr", "2a", 0, 0.1262, 0.365], ["Si", "2a", 0, 0.5806, 0.9045], ["Si", "2a", 0, 0.5979, 0.4644], ["Si", "2a", 0, 0.9444, 0.6883], ["Si", "4b", 0.2486, 0.6677, 0.1828], ["N", "2a", 0, 0.4132, 0.5926], ["N", "2a", 0, 0.5771, 0.0938], ["N", "2a", 0, 0.8095, 0.8437], ["N", "2a", 0, 0.8247, 0.5283], ["N", "4b", 0.2455, 0.0867, 0.6936], ["N", "4b", 0.2493, 0.5561, 0.3547]], "relaxed_in": "vdW-DF2", "starting_structure": "a calculated one from the Materials Project", "before_relaxation": {"space_group": "Pmn2_1", "cell": {"a": 5.708, "b": 6.839, "c": 9.331}, "sites": [["Sr", "2a", 0, 0.1175, 0], ["Sr", "2a", 0, 0.1288, 0.3683], ["Si", "2a", 0, 0.5801, 0.907], ["Si", "2a", 0, 0.5981, 0.4662], ["Si", "2a", 0, 0.9453, 0.6907], ["Si", "4b", 0.2483, 0.6672, 0.1852], ["N", "2a", 0, 0.4141, 0.5949], ["N", "2a", 0, 0.5747, 0.0964], ["N", "2a", 0, 0.8091, 0.8459], ["N", "2a", 0, 0.8251, 0.5301], ["N", "4b", 0.247, 0.0873, 0.6963], ["N", "4b", 0.2494, 0.5559, 0.3571]]}}, "values": {"volume_Å3_per_atom": 12.74, "density_g_per_cm3": 3.72, "formation_energy_eV_per_atom": -1.151, "band_gap_eV": 3.0, "least_direct_gap_eV": 3.04, "magnetic_order": "none"}, "notes_on_the_results": {"notes": ["Relaxed Sr₂Si₅N₈: space group Pmn2_1, 30 atoms in the primitive cell, 12.74 Å³ per atom, 3.72 g/cm³", "Neighbours: Sr1 has 10 N at 2.58 to 3.32 Å and 1 Si at 3.19 Å [1 more N at 3.82 Å]. Sr2 has 8 N (6 at 2.60 to 2.95 and 2 at 3.31 Å) and 4 Si (1 at 3.32, 2 at 3.39 and 1 at 3.40 Å) [2 more N at 3.44 Å]. Si1, Si2 and Si4 have 4 N at 1.68 to 1.81 Å [SiN₄ tetrahedron, angles 105 to 115°]. Si3 has 4 N (3 at 1.73 and 1 at 1.75 Å) [SiN₄ tetrahedron, angles 106 to 119°]. N1 has 3 Si (1 at 1.77 and 2 at 1.78 Å) and 1 Sr at 2.94 Å. N2 has 3 Si (2 at 1.79 and 1 at 1.80 Å) and 1 Sr at 3.32 Å. N3 and N4 have 2 Si at 1.68 to 1.75 Å (140 to 142° apart) and 3 Sr (1 at 2.58 to 2.60 and 2 at 2.95 Å). N5 has 2 Si at 1.70 and 1.73 Å (126° apart) and 3 Sr (1 at 2.65, 1 at 2.74 and 1 at 3.25 Å). N6 has 3 Si (1 at 1.80 and 2 at 1.81 Å) and 2 Sr at 3.03 and 3.31 Å. The shortest Si–Si distance is 2.89 Å and Sr–Sr 3.47 Å.", "Formation energy: −1.151 eV per atom, from fcc Sr (space group Fm-3m), Si (space group Fd-3m) and N₂ molecules.", "Magnetism: no moments survive from a start with parallel spins.", "Band gap (vdW-DF2): 3.00 eV, indirect, from a point near k = (0.01, 0.21, 0.02) to Γ. At their nearest, the two edges' k-points lie 0.19 Å⁻¹ apart. The least direct gap is 3.04 eV, at Γ. Here k is in the reciprocal axes of the conventional cell."]}, "run_times": {"this_calculation": ["VASP, vdW-DF2 single point, 2 runs (30 atoms): 1.9 min (18 k-points, spin-polarised, light settings) and 5.0 min (72 k-points) on 32 vCPUs (AMD EPYC).", "The learned potential PET-OMat, finite-difference Hessian to precondition DFT's relaxation (30 atoms): 20 s on 4 vCPUs (AMD EPYC).", "VASP, vdW-DF2 relaxation (30 atoms, 18 k-points, 6 steps): 8.6 min on 32 vCPUs (AMD EPYC).", "VASP, vdW-DF2 single point with band energies (30 atoms, 24 k-points, bands at 90 k-points): 12 min on 32 vCPUs (AMD EPYC).", "Together these used 15 vCPU-hours."]}}